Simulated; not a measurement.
{"formula": "Fe2TaS3", "space_group": "P2_1/m", "property": "magnetic ground state among collinear orders", "method": {"name": "r²SCAN+rVV10", "program": "dft", "known_error": "On metals of V to Ni other than oxides and halides in our tests, it told rightly whether a magnet has a net moment or is an antiferromagnet in 82 of 96, made strong magnets' net moments 14% too large on average, and gave moments to 13 of 22 that have no magnetic order. Its competing phases and elements may have used any of our builds. Put on one zero, their energies agreed within 0.13 meV per atom in nine of ten, but about one magnetic run in fifty ended in another state."}, "notes": ["The moments are spins alone, and a site's is that within a sphere whose radius is about 0.4 of its atom's shortest bond.", "A label such as Fe1 counts that element's sites, in the structure's order.", "The values with spin–orbit coupling rest on a further run, with no atom moved and the spins started along c. All the others leave it out.", "Moments that are too large can reverse the polarisation's sign, as they do in iron.", "In our tests, without rVV10, r²SCAN made most magnetic metals' net moments too large, a few by over half. A weak moment can be several times too large, and even a large one may not be real.", "Without a U, r²SCAN+rVV10 can turn an insulating sulfide or selenide with moments into a metal, as r²SCAN did GaV₄S₈ in our tests, though most such metals had no gap in HSE06 either.", "r²SCAN puts the magnetic metals Cr, Fe and Co too low in energy beside many of their compounds, so this crystal's energy above the hull may be too high."], "caution": "Some of these results are doubtful; see the notes after them.", "structure": {"cell": {"a": 6.927, "b": 3.376, "c": 9.422, "beta": 99.92}, "sites": [["Fe", "2e", 0.0548, 0.25, 0.4271], ["Fe", "2e", 0.5964, 0.25, 0.0838], ["Ta", "2e", 0.2545, 0.25, 0.7124], ["S", "2e", 0.5877, 0.25, 0.8336], ["S", "2e", 0.7149, 0.25, 0.4849], ["S", "2e", 0.9299, 0.25, 0.176]], "relaxed_in": "r²SCAN+rVV10", "starting_structure": "a guess, made by putting other elements into a known structure and scaling its cell"}, "values": {"magnetic_order": "ferrimagnetic", "kind_of_order_is_decided_in_this_method": false, "net_moment_μB_per_formula_unit": 4.95, "magnetisation_T": 0.53, "site_moments_μB": {"Fe1": 2.79, "Fe2": 2.56, "Ta": -0.31, "S2": 0.05, "S3": 0.04}, "spin_polarisation_at_fermi_level_percent": -54, "with_spin_orbit": {"sizes_of_spin_moments_μB": {"Fe": {"from": 2.55, "to": 2.78}, "Ta": 0.31}, "net_spin_moment_μB_per_formula_unit": 4.92}, "without_it_on_the_same_k_points": {"sizes_of_spin_moments_μB": {"Fe": {"from": 2.55, "to": 2.79}, "Ta": 0.32}, "net_spin_moment_μB_per_formula_unit": 4.92}, "list_of_orders": [{"order": "spins opposed in none of the Fe1–Fe1 pairs at 2.38 Å, none of the Fe2–Fe2 pairs at 2.53 Å, none of the Fe1–Fe2 pairs at 4.12 Å and all at 5.36 Å", "energy_meV_per_magnetic_atom": -0.3}, {"order": "parallel spins on Fe1 and Fe2 with Ta opposed", "energy_meV_per_magnetic_atom": 0}, {"order": "spins opposed in none of the Fe1–Fe1 pairs at 2.38 Å, none of the Fe2–Fe2 pairs at 2.53 Å, all of the Fe1–Fe2 pairs at 4.12 Å and all at 5.36 Å", "energy_meV_per_magnetic_atom": 80}, {"order": "spins opposed in all of the Fe1–Fe1 pairs at 2.38 Å, none of the Fe2–Fe2 pairs at 2.53 Å, none of the Fe1–Fe2 pairs at 4.12 Å and all at 5.36 Å", "energy_meV_per_magnetic_atom": 248}]}, "ground_state": {"method": "r²SCAN+rVV10", "program": "dft", "energy_above_hull_meV_per_atom": 158}, "notes_on_the_results": {"notes": ["By their coarse meshes of k-points, the list's energies can be several meV off.", "The polarisation is averaged over about 0.1 eV, and is negative since it favours the minority spin.", "The magnetic order is undecided, since the lowest states are too close to rank with confidence. One of them has opposed spins and no net moment, and the values are for another.", "No state is clearly lower than this one, of those found from 32 collinear starts. The list's distances and energies, per Fe, are from rougher runs with fewer k-points, on the structure relaxed from parallel spins. With the two compared states relaxed and with the full k-points, the best other state lies 0.1 meV per Fe lower. That is so slight that the state that parallel spins led to is shown by convention. The list leaves out further states, from +81 up."]}}